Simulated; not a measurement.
{"film": "amorphous In–Ga–Zn oxide (In:Ga:Zn = 1:2:1)", "defect": "an added H₂ molecule", "series": "H₂ molecules in amorphous In–Ga–Zn oxide (In:Ga:Zn = 1:2:1), from site to site", "method": "Plane-wave PAW DFT in our DFT code, at the one k-point (¼, ¼, ¼) and at the film's own fixed lattice. r²SCAN found the structures, with the middle of a smooth cutoff at 330 eV in the searches and then at 540 eV. HSE06, DD-PBE0 and HISS are single points at those structures, at 510 eV. DD-PBE0 has 1/ε∞ = 0.287 of exact exchange, by the film's calculated ε∞, and HISS is a double range-separated hybrid. An even number of electrons was relaxed without spin, and then tested for a lower magnetic state in r²SCAN, but in the hybrids only at saddles with a narrow gap. \"HSE06, relaxed\" is no single point, but has each structure converged again in HSE06. At each charge DFT relaxed starting structures about the site, and for a full shell that stayed there a learned potential proposed more. The lowest form at the site was taken, which needn't be the lowest in the cell. Where hops were searched, it then settled, step by step, into any lower minimum that it reaches with its electrons kept, either over less than 0.2 eV or, if that minimum is no hop away, by a way no higher than its lowest hop. Values are for the settled form unless they say otherwise. Only intact H₂ was searched, and a split pair may lie lower. Its turning is treated as a harmonic vibration, which is crude in a wide void. A formation energy has the Fermi level at the conduction edge, counts O from ½O₂ and H from ½H₂ at rest, and has Kumagai and Oba's correction for a charge's images. A level (q/q′) is the Fermi level at which those charges tie. Levels are counted from the same method's conduction edge in the perfect cell, with its atoms at rest, so a negative one is in the gap and a positive one in the band. That edge is at Γ, from a 2×2×2 mesh. Electrons that spread over more than a quarter of the atoms are the band's, and give no value. Atoms' shares and charges, lengths and harmonic wavenumbers are r²SCAN's. A free energy adds the ideal gas and three modes for each atom that comes or goes, and no other change in the film's vibrations or edges. To see whether the glass itself had relaxed, each full shell's form was undone, with any missing O put back in the best of up to 25 holes. A form one hop away wasn't, and may include such a gain. It's the end of one of the lowest few hops, and others may end lower. In, Ga and Zn count as bonded to O within 2.65, 2.35 and 2.5 Å, and to H within 2.45, 2.2 and 2.25. A bond to O is broken or made if it passes that by 0.15 Å on both sides. Coordinates are in Å from the O, the vacant site, the H or the middle of two H.", "film's_making": "The film is modelled by 8 cubic, periodic and stoichiometric cells of 171 atoms, with no surface and no hydrogen of their own. A learned potential cooled each from a melt, at 10 K/ps from 1,900 to 700 K, at no pressure. r²SCAN relaxed the cells to zero pressure, though a cube keeps a shear stress of about 1 GPa, and aged them: it put a vacancy (neutral, and +2) or a proton at each O, or a hydride beside each metal atom, relaxed, undid that and relaxed again, and kept any form that was over 0.04 eV lower with no O–O or metal–metal bond. A wider search can still find lower ones. A sputtered or ALD film isn't made so, and its structure may differ.", "known_errors": "At 34 sites r²SCAN's search was repeated with twice the effort and another seed. Of their 60 forms, 49 kept their energy within 0.05 eV. Seven came out lower, by up to 0.4 eV (about 30% of r²SCAN's gap), and four higher, by up to 0.75. Forms in five compositions were relaxed again in cells eight times as large, in r²SCAN at the lower cutoff and with no new search. Some bare vacancies then gave their electrons to the band, and fell by 0.4 to 1.5 eV (30% of r²SCAN's gap or more), so the small cell can hold forms that a film wouldn't. They were all three neutral ones whose filled level lay within 0.3 eV of the conduction edge, three of 13 from there to 0.7, and seven of nine at +1 within 0.6, but none of 13 deeper forms. With electrons kept at the defect, 39 levels moved by 0.05 eV (root mean square; 4% of that gap), and 81 formation energies by 0.06, but 20 others, in which more than five atoms move over 0.5 Å, by 0.18 (15%). At the same structures, 16 r²SCAN levels differed in VASP by 0.04 eV, and 40 formation energies by 0.07 (root mean squares; 3 and 5% of the gap). From each method's conduction edge, 29 levels lay on average 0.57 eV higher in r²SCAN than in the RPA with G₀W₀'s edge, and 0.40 higher in HSE06 (19 and 14% of G₀W₀'s gap). DD-PBE0's and HISS's differed from the RPA's by 2 and 5% of it (root mean squares), though their gaps are 17% wider.", "lab_check": "We found no measured energy of H₂ in such a film, so that is unchecked. In crystalline ZnO, r²SCAN's harmonic H–H stretch was 1.4% under the one that measured lines imply.", "cell": {"atoms": "In18 Ga36 Zn18 O99", "side_Å": 12.97, "film's_density_g/cm³": 5.66}, "site": "cell 4, site 139, an O that was chosen beside its cell's widest void", "cell's_gap_eV": {"r²SCAN": 1.41, "HSE06": 2.56, "DD-PBE0": 3.64, "HISS": 3.5, "HSE06, relaxed": 2.61}, "charges": [{"charge": "0", "starting_structures": "33, of which 2 went to another place or bonding", "hydrogen_is": "H₂", "hydrogen": [{"nearest_O_Å": 2.555, "other_H_Å": 0.749, "Bader_charge_e": -0.01}, {"nearest_O_Å": 2.308, "other_H_Å": 0.749, "Bader_charge_e": 0.0}], "from_the_chosen_site_Å": 2.63, "film's_change": {"furthest_move": "O by 0.05 Å"}, "atoms_within_3.5_Å_xyz": "H 0.24 -0.29 0.02; H -0.24 0.29 -0.02; Zn 0.36 1.09 -2.41; O -1.83 1.91 0.38; O 0.96 -1.45 2.18; O 0.64 -0.83 -2.61; Zn 0.03 -2.38 -1.65; O 2.51 -1.66 -0.26; Ga -2.46 0.79 1.67; O 1.02 2.85 0.82; O -2.98 -0.86 0.86; O 2.21 1.67 -1.65; Zn 3.15 0.12 -0.89; O -1.26 0.50 3.02; O -0.98 2.43 -2.16; O 0.01 -3.40 0.12; Ga 2.72 -1.31 1.56; Zn 2.03 1.81 2.07; O 3.19 0.43 1.18", "H's_wavenumbers_cm⁻¹": [4284, 494, 436, 364, 286, 168], "formation_energy_eV": {"r²SCAN": 0.0, "HSE06": 0.12, "DD-PBE0": 0.1, "HISS": 0.06, "HSE06, relaxed": 0.11}, "to_add_for_a_free_energy_eV": {"for its H, against 0.05 bar of H₂": {"100 °C": 0.55, "250 °C": 0.75, "400 °C": 0.94}}}], "note_on_the_runs": "A run of rough relaxations has up to four, with the time of all and the steps of the longest.", "run_times": ["rough r²SCAN relaxations of a search, in our DFT code, 10 runs (171 to 173 atoms): 40 to 699 s each on 8 vCPUs (AMD EPYC).", "relaxations with a learned potential, and not DFT (173 atoms): 7 s on one shared H100.", "r²SCAN relaxation and single point, in our DFT code (173 atoms): 269 s on 8 vCPUs (AMD EPYC).", "single points in HSE06, DD-PBE0, HISS, with the search for lower states, in our DFT code, 2 runs (171 to 173 atoms): 47 to 73 s each on one H200.", "HSE06 relaxation and single point, in our DFT code, 2 runs (171 to 173 atoms): 22 to 24 s each on one H200.", "r²SCAN force constants by finite differences, in our DFT code (173 atoms): 506 s on 8 vCPUs (AMD EPYC).", "the molecule H₂ in each method, in our DFT code (2 atoms): 43 s on one H200.", "rough r²SCAN relaxations of a search, in our DFT code (171 atoms): 12 s on one H200.", "r²SCAN relaxation and single point, in our DFT code (171 atoms): 13 s on one H200.", "single points in r²SCAN, HSE06, DD-PBE0, HISS, with the search for lower states, in our DFT code (171 atoms): 143 s on one H200.", "single points in HSE06, with the search for lower states, in our DFT code (171 atoms): 35 s on one H200."]}